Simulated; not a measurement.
{"formula": "Y2Ag3SnSe6", "space_group": "C2/m", "property": "Mössbauer parameters", "of": {"nucleus": "119Sn"}, "method": {"name": "r²SCAN", "program": "dft", "known_error": "In our tests its isomer shifts missed 27 measured ones by 0.12 mm/s on average, and its splittings were typically a quarter off, and too large for tin(II)."}, "notes": ["The parameters are for atoms at rest. Velocities are for the γ ray of 23.87 keV. The splitting has the sign of eQVzz, for the excited level's tabulated quadrupole moment Q of −132 mb (Stone, IAEA, INDC(NDS)-0833, 2021).", "The isomer shift is against CaSnO₃ or SnO₂, from the density at the nucleus by a straight line that is fitted to the measured shifts of 27 sites. How well it ranks similar crystals hasn't been tested.", "Spin–orbit coupling is left out, which can move the gradients at and beside Sn. In our tests it moved some heavy elements' by next to nothing, and Bi's in Bi₂Se₃ by over half."], "caution": "The crystal's structure or ground state is in some doubt; see the notes after the results.", "values": {"sites": {"Sn": {"isomer_shift_mm_per_s": 2.92, "quadrupole_splitting_mm_per_s": -0.08, "Vzz_1e21_V_per_m2": 0.94, "asymmetry": 0.19, "Vzz_axis": "at 71° to its shortest bond (to Se)"}}}, "structure": {"cell": {"a": 17.942, "b": 4.091, "c": 7.96, "beta": 100.83}, "sites": [["Ag", "2a", 0, 0, 0], ["Ag", "4i", 0.3262, 0, 0.6657], ["Y", "4i", 0.334, 0, 0.1665], ["Sn", "2c", 0, 0, 0.5], ["Se", "4i", 0.1627, 0, 0.5796], ["Se", "4i", 0.1706, 0, 0.0862], ["Se", "4i", 0.4992, 0, 0.2438]], "relaxed_in": "r²SCAN", "starting_structure": "a calculated one from the Alexandria database"}, "ground_state": {"method": "r²SCAN", "program": "dft", "energy_above_hull_meV_per_atom": 47, "magnetic_order": "none"}, "notes_on_the_results": {"notes": ["By Löwdin's projections, Sn's valence shell holds 1.67 s and 1.84 p electrons, of which the p orbital along the axis of Vzz holds 0.61 electrons, and the two across it 0.61 each on average. These counts move charge from anions to cations, so they compare only between sites with like neighbours, and to about 0.03 electron. In our tests an imbalance of under 0.2 electron followed the gradient poorly. In a few test crystals an s electron was worth about +3.6 mm/s of shift, and a p electron −0.4.", "The remaining notes are on the crystal's structure and ground state.", "The crystal's relaxation moved far from the starting structure.", "The ground state's Fermi level lies about 0.8 eV below a gap of about 0.8 eV, with 1 hole between them for every 12 atoms."]}, "run_times": {"this_property": ["r²SCAN single point with electric field gradients, 2 runs (12 atoms): 25 s (756 k-points) and 28 s (360 k-points) on 16 vCPUs.", "r²SCAN single point (12 atoms, 360 k-points): 29 s on 16 vCPUs (Intel Xeon).", "Together these used 22 vCPU-minutes."]}}